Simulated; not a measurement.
{"formula": "RhCuAgZn", "space_group": "F-43m", "property": "plasma frequency and Fermi velocity", "method": {"name": "r²SCAN", "program": "The DFT code and BoltzTraP2 26.3.1", "known_error": "In our tests on 28 metals, its plasma frequencies missed the measured ones by 13% in the median and were mostly too high, most of all in the magnets Fe and FeSn, at 1.7 and 2.6 times the measured."}, "notes": ["BoltzTraP2 interpolated the bands from 120 irreducible k-points. The sums over the Fermi surface are at 300 K, without spin–orbit coupling. The plasma frequency is Drude's, unscreened. All electrons are taken to have one mean free path λ, which isn't calculated. Correlations that make electrons heavier are left out."], "values": {"plasma_frequency_eV": 5.64, "rms_fermi_velocity_1e5_m_per_s": 8.43, "resistivity_times_mean_free_path_1e-16_ohm_m2": 13.4}, "structure": {"cell": {"a": 6.038}, "sites": [["Rh", "4a", 0, 0, 0], ["Cu", "4c", 0.25, 0.25, 0.25], ["Ag", "4b", 0.5, 0.5, 0.5], ["Zn", "4d", 0.75, 0.75, 0.75]], "relaxed_in": "r²SCAN", "starting_structure": "a calculated one from the Alexandria database"}, "ground_state": {"method": "r²SCAN", "program": "dft", "energy_above_hull_meV_per_atom": 108, "magnetic_order": "none"}, "notes_on_the_results": {"notes": ["On their own k-mesh, these sums have 0.24 states per eV and atom at the Fermi level."]}, "run_times": {"this_property": ["r²SCAN single point with band energies, 3 runs (4 atoms, 9×9×9 k-mesh): from 7 s (bands at 56 k-points) to 20 s (bands at 320 k-points) on 4 vCPUs (Intel Xeon), summing to 40 s.", "BoltzTraP2, band interpolation and Boltzmann transport, 2 runs (4 atoms, 3 bands): 9 s (56 irreducible k-points) and 10 s (120 irreducible k-points) on 4 vCPUs (AMD EPYC).", "Together these used 3.9 vCPU-minutes."]}}